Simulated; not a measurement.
{"series": "Guests making the same hops into vacancies of amorphous NbN, in which only the guest changes", "guest": "Ga", "host": "amorphous NbN", "what": "One Ga atom on a site of Nb, hopping into a vacancy of that site's element beside it. A real glass needn't diffuse by vacancies, which can close up, above all when it's warm.", "method": "Plane-wave PAW DFT in our DFT code, in neutral cells at the host's own lattice, with a Gaussian smearing of 0.1 eV and no vibrational terms. r²SCAN relaxed the atoms to about 0.025 eV/Å, and ran climbing-image elastic bands to 0.06, at the one k-point (¼, ¼, ¼) and without the program's default test that a top has only one unstable direction. Its energies are single points with a search for lower electronic states, on a shifted 2×2×2 mesh, with a smooth cutoff centred on 510 eV, and are extrapolated to no smearing. PBEsol and RPBE have the same structures, scaled to the host's volume in that functional, with no relaxation or search of their own, so a very low barrier can come out negative. They start from r²SCAN's state, or for a foreign guest from V to Ni afresh, with a moment on it.", "search": "The learned potential PET-MAD-S 1.6 tried 24 random vacancies, each with up to three of its nearest like atoms. 23 stayed open at both ends of a hop with a barrier, and each took its easiest such hop. r²SCAN ran 12 of them for the host's own atom, and these are among those that it confirmed. So they aren't a fair sample of all its sites, and probably favour that atom over a guest. A guest starts from that atom's band. The potential also relaxed three bowed paths for it, and r²SCAN ran the lowest that went another way, if that was about as low. Other neighbours' hops, and the vacancy's way back round the guest, weren't tried.", "definitions": "The substitution energy is that of exchanging a host atom for the guest, with both elements as reservoirs. It and the binding count from any lower state to which the host relaxed once its atom was put back (host_settled_by_eV). A vacancy's formation energy is against its own element too. The binding is positive where the guest makes the vacancy cheaper to form. The barrier is the path's top over its start. The activation over the host's own atom is the guest's barrier, less that atom's on the same hop and less the binding. An element's reference is its crystal, relaxed in each functional: orthorhombic (α) Ga; body-centred cubic Nb. A rate is (kT/h) exp(−barrier/kT), with that prefactor assumed, for a guest that is already at the start. It ignores the hop back, and so is no rate of diffusion. Neighbours lie within 0.45 Å of the sum of the two covalent radii. Charges and volumes are Bader's, and are null where the program warned of unstable basins at or beside the guest, and for Be, whose charges proved erratic. Moments are Hirshfeld's, and in a host that is otherwise no magnet a small one on the cell alone may be an artefact. atoms_near lists those within 3.6 Å of the guest, by their x, y and z from it in Å. band is at the one k-point, and gives each image's distance of the guest from its start in Å, and its energy in eV. Of the other bands, an unfinished one was usually stopped as too high, so its top is no saddle, and one to no well ends under 0.05 eV below its top. band's_warnings are the program's own codes. estimated_change_at_a_relaxed_volume_eV comes from the pressures and the bulk modulus, and isn't included in any value.", "lab_check": "This sort of host hasn't been checked. In metallic glasses, changes between guests in the main method's mean activation over the host's own atom missed those in measured activation energies of diffusion by 105% of their size.", "known_errors": "Sites differ, and one guest's barriers in one host scatter by a median 60% of their mean. A missed path leaves a barrier too high. Twice as many bowed paths from another seed moved 48 barriers by a mean of 0.000 eV (0.0% of their mean size). Going from the one k-point to the mesh moved 1309 barriers of voids and vacancies by a mean of 0.05 eV (5% of their mean size), and a 3×3×3 mesh then moved 16 voids' barriers by a mean of 0.02 eV (1% of their mean size). VASP's r²SCAN, on the same structures, differed from 23 barriers by a mean of 0.005 eV (0.5% of their mean size). The test of a top's order left 13 voids' barriers unchanged, 12 of them in metallic glasses. Three more, in trial cells of nitrides, gave no comparison, as the repeat found a lower start. No larger cell was tried.", "the_host": {"cells": "3 periodic cells with no surface, chosen from four or five for a low energy and no strong Bragg peak, though so small a cell can be partly ordered or demixed. Learned potentials quenched them from the melt (NEP89, under 1 GPa, at about 100 K/ps; PET-MAD-S 1.6 at about 200 K/ps), with springs to keep hot anions from pairing. The learned PET-MAD-S 1.6 annealed each briefly and kept whichever of 500 or more local disturbances, swaps of unlike atoms among them, lowered it, and r²SCAN relaxed it to about zero stress. Such a glass can still settle further, and a deposited film can be more porous, less pure or crystalline.", "atoms_in_a_cell": {"N": 56, "Nb": 56}, "in_r²SCAN_without_spin": {"density_g_cm3": 7.47, "one_cell's_rough_bulk_modulus_GPa": 240, "states_at_the_Fermi_level_per_eV_and_atom": 0.36, "mean_Bader_charges_e": {"N": -1.64, "Nb": 1.64}}}, "over_the_hops": {"on_Nb_sites": {"substitution_energy_eV": {"count": 4, "mean": {"r²SCAN": 2.28, "PBEsol": 2.44, "RPBE": 2.17}, "r²SCAN's_range": [1.71, 2.86], "r²SCAN's_standard_error": 0.26, "methods'_agreement_beyond_0.05_eV": {"on_each_member's_sign": {"agree": 4, "disagree": 0}, "on_each_pair's_order": {"agree": 6, "disagree": 0}}}, "binding_to_the_vacancy_eV": {"count": 2, "mean": {"r²SCAN": 0.07, "PBEsol": 0.03, "RPBE": 0.08}, "r²SCAN's_range": [-0.06, 0.19], "r²SCAN's_standard_error": 0.13, "methods'_agreement_beyond_0.05_eV": {"on_each_member's_sign": {"agree": 2, "disagree": 0}, "on_each_pair's_order": {"agree": 1, "disagree": 0}}}, "barrier_eV": {"count": 2, "mean": {"r²SCAN": 0.28, "PBEsol": 0.15, "RPBE": 0.3}, "r²SCAN's_range": [0.19, 0.37], "r²SCAN's_standard_error": 0.09, "methods'_agreement_beyond_0.05_eV": {"on_each_member's_sign": {"agree": 2, "disagree": 0}, "on_each_pair's_order": {"agree": 1, "disagree": 0}}}, "activation_over_the_host's_own_atom_eV": {"count": 2, "mean": {"r²SCAN": -1.17, "PBEsol": -1.37, "RPBE": -1.27}, "r²SCAN's_range": [-1.76, -0.58], "r²SCAN's_standard_error": 0.59, "methods'_agreement_beyond_0.05_eV": {"on_each_member's_sign": {"agree": 2, "disagree": 0}, "on_each_pair's_order": {"agree": 1, "disagree": 0}}}}}, "hops": [{"hop": 1, "cell": 1, "between_sites_of": "Nb", "barrier_eV": {"r²SCAN": 0.19, "PBEsol": 0.12, "RPBE": 0.08}, "end_over_start_eV": {"r²SCAN": -0.09, "PBEsol": 0.01, "RPBE": -0.12}, "substitution_energy_eV": {"r²SCAN": 2.86, "PBEsol": 2.79, "RPBE": 2.65}, "binding_to_the_vacancy_eV": {"r²SCAN": -0.06, "PBEsol": -0.1, "RPBE": -0.15}, "activation_over_the_host's_own_atom_eV": {"r²SCAN": -1.76, "PBEsol": -1.87, "RPBE": -1.85}, "barrier_of_the_host's_own_atom_eV": {"r²SCAN": 2.01, "PBEsol": 2.09, "RPBE": 2.08}, "vacancy's_formation_energy_with_no_guest_eV": {"r²SCAN": 2.14, "PBEsol": 2.45, "RPBE": 1.7}, "log10_of_the_hop's_rate_per_s": {"100 °C": {"r²SCAN": 10.3, "PBEsol": 11.2, "RPBE": 11.8, "spread": 1.5}, "400 °C": {"r²SCAN": 11.7, "PBEsol": 12.2, "RPBE": 12.5, "spread": 0.8}}, "in_r²SCAN": {"with_no_vacancy": {"distance_from_the_site_Å": 0.3, "neighbours": {"N": {"count": 3, "shortest_Å": 2.16, "mean_Å": 2.21}, "Nb": {"count": 10, "shortest_Å": 2.81, "mean_Å": 3.02}}, "charge_e": 0.63, "volume_Å³": 12.2, "moment_μB": 0.0}, "at_the_start": {"neighbours": {"N": {"count": 4, "shortest_Å": 1.98, "mean_Å": 2.14}, "Nb": {"count": 7, "shortest_Å": 2.83, "mean_Å": 3.02}}, "charge_e": 1.1, "volume_Å³": 11.2, "moment_μB": 0.0, "atoms_near": "N 1.12 0.92 1.35; N 0.85 -1.77 -0.79; N -0.38 1.99 -0.84; N -0.71 -1.09 1.85; N -0.81 -0.23 -2.51; Nb -2.58 -0.87 0.78; Nb -2.11 1.96 0.45; Nb -0.48 0.88 2.76; Nb -1.31 -2.06 -1.69; Nb -0.14 -2.94 0.86; Nb 1.03 2.93 0.57; Nb 1.24 -0.89 -2.89; Nb 1.06 1.96 -2.46; N -3.21 0.50 -0.88; Nb -1.94 1.69 -2.42; Nb 2.64 -2.43 -0.03"}, "at_the_top": {"neighbours": {"N": {"count": 2, "shortest_Å": 1.89, "mean_Å": 2.02}, "Nb": {"count": 5, "shortest_Å": 2.65, "mean_Å": 2.97}}, "charge_e": 0.91, "volume_Å³": 13.4, "moment_μB": 0.0, "atoms_near": "N 0.57 0.76 1.63; N -0.99 1.81 -0.63; N 0.11 -2.46 -0.64; Nb 0.60 -1.18 -2.30; N -1.32 -1.33 1.91; N -1.49 -0.58 -2.16; Nb 0.45 2.73 0.77; Nb 0.45 1.67 -2.33; N 1.96 2.25 -0.61; N 2.17 0.10 -2.22; Nb -1.09 0.57 2.89; Nb -2.73 1.68 0.65; Nb 2.06 -2.69 0.13; Nb -0.75 -3.17 1.10; Nb -3.21 -1.16 0.92; Nb -1.90 -2.62 -1.55"}, "moving_most_across_the_top": "the guest", "at_the_end": {"neighbours": {"N": {"count": 2, "shortest_Å": 1.91, "mean_Å": 2.06}, "Nb": {"count": 6, "shortest_Å": 2.71, "mean_Å": 3.01}}, "charge_e": 0.83, "volume_Å³": 13.7, "moment_μB": 0.0}, "jump_Å": 2.0, "neighbours_left_behind": 8, "other_atoms_that_moved_over_1_Å": [], "band": [[0.0, 0.0], [0.1, 0.03], [0.2, 0.09], [0.5, 0.18], [0.7, 0.2], [0.8, 0.19], [1.2, 0.07], [1.5, -0.09], [1.8, -0.15], [2.0, -0.12], [2.0, -0.08]], "band's_warnings": ["neb_end_point"], "moved_with_spin": false, "rise_in_the_cell's_pressure_from_start_to_top_GPa": 0.48, "estimated_change_at_a_relaxed_volume_eV": {"barrier": 0.01}}}, {"hop": 2, "cell": 1, "between_sites_of": "Nb", "doubts": ["Some of these results are doubtful; see the notes after them."], "barrier_eV": {"r²SCAN": 0.37, "PBEsol": 0.18, "RPBE": 0.52}, "end_over_start_eV": {"r²SCAN": 0.4, "PBEsol": 0.21, "RPBE": 0.53}, "substitution_energy_eV": {"r²SCAN": 2.03, "PBEsol": 2.37, "RPBE": 2.14}, "binding_to_the_vacancy_eV": {"r²SCAN": 0.19, "PBEsol": 0.16, "RPBE": 0.31}, "activation_over_the_host's_own_atom_eV": {"r²SCAN": -0.58, "PBEsol": -0.88, "RPBE": -0.7}, "barrier_of_the_host's_own_atom_eV": {"r²SCAN": 0.76, "PBEsol": 0.9, "RPBE": 0.91}, "vacancy's_formation_energy_with_no_guest_eV": {"r²SCAN": 1.62, "PBEsol": 2.1, "RPBE": 1.29}, "log10_of_the_hop's_rate_per_s": {"100 °C": {"r²SCAN": 7.8, "PBEsol": 10.4, "RPBE": 5.9, "spread": 4.5}, "400 °C": {"r²SCAN": 10.3, "PBEsol": 11.8, "RPBE": 9.3, "spread": 2.5}}, "in_r²SCAN": {"with_no_vacancy": {"distance_from_the_site_Å": 0.3, "neighbours": {"N": {"count": 3, "shortest_Å": 2.02, "mean_Å": 2.14}, "Nb": {"count": 10, "shortest_Å": 2.66, "mean_Å": 3.02}}, "charge_e": 0.64, "volume_Å³": 12.1, "moment_μB": 0.0}, "at_the_start": {"neighbours": {"N": {"count": 2, "shortest_Å": 1.97, "mean_Å": 2.0}, "Nb": {"count": 7, "shortest_Å": 2.76, "mean_Å": 2.92}}, "charge_e": 0.61, "volume_Å³": 13.2, "moment_μB": 0.0, "atoms_near": "N -0.94 0.11 -1.73; N -1.72 -0.24 1.04; N 1.85 -0.37 -1.86; N 1.13 2.34 -0.74; Nb 2.22 -1.63 -0.21; Nb 1.45 -0.56 2.33; Nb -1.14 1.17 2.35; N 0.83 -2.37 1.48; Nb -2.54 -1.38 -0.60; Nb 0.17 -1.75 -2.39; Nb 1.30 2.37 1.38; Nb 0.45 1.59 -2.61; N -1.14 2.81 0.95; N 2.85 1.00 1.03; Nb -1.24 -1.72 2.58"}, "at_the_top": {"neighbours": {"N": {"count": 4, "shortest_Å": 1.97, "mean_Å": 2.05}, "Nb": {"count": 5, "shortest_Å": 2.66, "mean_Å": 2.94}}, "charge_e": 1.19, "volume_Å³": 11.2, "moment_μB": 0.0, "atoms_near": "N -0.56 -0.80 -1.70; N -1.26 -1.09 1.08; N 1.42 1.37 -0.68; N -0.98 1.81 0.70; Nb -0.72 0.55 2.50; Nb 1.90 1.50 1.45; Nb 0.85 0.69 -2.65; N 2.17 -1.32 -1.70; Nb -2.06 -2.24 -0.65; Nb 0.05 3.16 -0.75; Nb 1.90 -1.40 2.36; N -0.56 2.28 -2.50; N 3.32 0.10 0.97; N -3.40 -0.62 -0.52"}, "moving_most_across_the_top": "the guest", "at_the_end": {"neighbours": {"N": {"count": 4, "shortest_Å": 1.97, "mean_Å": 2.04}, "Nb": {"count": 5, "shortest_Å": 2.65, "mean_Å": 2.93}}, "charge_e": 1.23, "volume_Å³": 11.0, "moment_μB": 0.0}, "jump_Å": 1.03, "neighbours_left_behind": 3, "other_atoms_that_moved_over_1_Å": [], "band": [[0.0, 0.0], [0.0, 0.02], [0.1, 0.07], [0.1, 0.11], [0.2, 0.16], [0.3, 0.24], [0.6, 0.36], [0.8, 0.39], [1.0, 0.39], [1.0, 0.39]], "band's_warnings": ["barrier_unreliable"], "moved_with_spin": false, "rise_in_the_cell's_pressure_from_start_to_top_GPa": -1.31, "estimated_change_at_a_relaxed_volume_eV": {"barrier": -0.04}}, "notes_on_the_results": {"doubts": ["The end lies under 0.05 eV below the top, on the band or in the single points, so the guest may fall straight back.", "At the end, the guest lies over 1 Å from its place in the hop of the host's own atom."]}}, {"hop": 3, "cell": 2, "between_sites_of": "Nb", "no_barrier": "From both sites the guest relaxed to within 1 Å of one place, so it makes no hop between them.", "no_binding": "The guest's places with and without the vacancy are 1.3 Å apart, so the difference between two sites might count as binding.", "substitution_energy_eV": {"r²SCAN": 2.52, "PBEsol": 2.6, "RPBE": 2.24}, "barrier_of_the_host's_own_atom_eV": {"r²SCAN": 2.43, "PBEsol": 2.58, "RPBE": 2.27}, "vacancy's_formation_energy_with_no_guest_eV": {"r²SCAN": 0.37, "PBEsol": 0.47, "RPBE": -0.12}, "in_r²SCAN": {"with_no_vacancy": {"distance_from_the_site_Å": 0.4, "neighbours": {"N": {"count": 3, "shortest_Å": 2.0, "mean_Å": 2.11}, "Nb": {"count": 6, "shortest_Å": 2.64, "mean_Å": 3.07}}, "charge_e": 1.03, "volume_Å³": 11.6, "moment_μB": 0.0}, "at_the_start": {"neighbours": {"N": {"count": 3, "shortest_Å": 1.99, "mean_Å": 2.12}, "Nb": {"count": 4, "shortest_Å": 2.81, "mean_Å": 2.98}}, "charge_e": 1.06, "volume_Å³": 13.6, "moment_μB": 0.0, "atoms_near": "N -1.09 0.47 1.59; N 1.88 0.64 -0.42; N -1.62 -1.61 -0.45; Nb -1.61 -0.42 -2.27; N -2.07 1.38 -1.32; Nb 1.11 0.50 -2.55; Nb -2.98 0.03 0.25; N 1.11 -2.77 0.19; N 1.87 -0.45 2.39; Nb -0.38 -3.08 -1.10; Nb 2.83 1.17 1.37; Nb 0.47 1.00 3.21; N -0.75 -2.48 2.43; N 0.91 2.67 -2.17"}}}, {"hop": 4, "cell": 3, "between_sites_of": "Nb", "no_barrier": "The guest hardly rests at its start, as its path rises by under 0.05 eV, on the band or in the single points.", "no_binding": "The pair falls from its start with hardly any barrier, so that is no resting place.", "substitution_energy_eV": {"r²SCAN": 1.71, "PBEsol": 1.98, "RPBE": 1.65}, "barrier_of_the_host's_own_atom_eV": {"r²SCAN": 0.47, "PBEsol": 0.57, "RPBE": 0.51}, "vacancy's_formation_energy_with_no_guest_eV": {"r²SCAN": 1.53, "PBEsol": 1.88, "RPBE": 1.11}, "in_r²SCAN": {"with_no_vacancy": {"distance_from_the_site_Å": 0.5, "neighbours": {"N": {"count": 3, "shortest_Å": 2.03, "mean_Å": 2.19}, "Nb": {"count": 7, "shortest_Å": 2.65, "mean_Å": 2.85}}, "charge_e": 0.36, "volume_Å³": 14.4, "moment_μB": 0.0}, "at_the_start": {"neighbours": {"N": {"count": 4, "shortest_Å": 1.89, "mean_Å": 2.01}, "Nb": {"count": 5, "shortest_Å": 2.71, "mean_Å": 2.99}}, "charge_e": 1.56, "volume_Å³": 9.6, "moment_μB": 0.0, "atoms_near": "N 0.51 0.21 -1.80; N 1.39 -1.02 0.96; N -0.25 1.51 1.41; N -1.32 -1.34 0.97; N -2.06 1.41 -0.59; Nb 1.11 0.28 2.45; Nb -2.86 0.00 0.69; Nb -0.28 -1.34 -2.74; Nb 0.30 -2.75 1.36; Nb -1.12 1.58 -2.48; N 2.13 2.49 0.36; Nb -2.31 -2.45 -0.71; Nb -1.56 3.03 0.68"}}}], "run_times": ["r²SCAN relaxations and elastic bands in our DFT code, for a hop into a vacancy, 3 runs (111 atoms): 34 to 56 s each on one H200.", "searches for lower electronic states, and single points in r²SCAN, PBEsol and RPBE, in our DFT code, 7 runs (111 to 112 atoms): 28 to 86 s each on one H200.", "a search for paths on the learned potential PET-MAD-S 1.6, 4 runs (111 atoms): 388 to 716 s each on 4 vCPUs (AMD EPYC, Intel Xeon).", "r²SCAN relaxations and elastic bands in our DFT code, for a hop into a vacancy, 5 runs (111 atoms): 19 to 35 s each on one H100.", "searches for lower electronic states, and single points in r²SCAN, PBEsol and RPBE, in our DFT code, 8 runs (111 to 112 atoms): 28 to 82 s each on one H100.", "r²SCAN relaxations in our DFT code, of a guest on the host's site, 4 runs (112 atoms): 160 to 343 s each on 8 vCPUs (AMD EPYC 9755).", "r²SCAN relaxation of an element's crystal in our DFT code, 2 runs (1 to 4 atoms): 9 to 23 s each on 8 vCPUs (AMD EPYC).", "PBEsol relaxation of an element's crystal in our DFT code, 2 runs (1 to 4 atoms): 7 to 18 s each on 8 vCPUs (AMD EPYC).", "RPBE relaxation of an element's crystal in our DFT code, 2 runs (1 to 4 atoms): 6 to 18 s each on 8 vCPUs (AMD EPYC)."]}